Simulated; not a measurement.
{"formula": "BaCd2As2", "space_group": "P-3m1", "property": "point defect", "of": {"defect": "Cd vacancy"}, "method": {"name": "HSE06 supercell at one k-point, with the atoms held where r²SCAN+rVV10 left them after a search in PBEsol, and corrected for its size", "program": "VASP 6.6.1, with our DFT code for the band gap and the permittivities, and pydefect 0.10.1 for the correction"}, "notes": ["Charges from +2 to −2 were calculated, in a supercell of 50 atoms whose images lie 11.0 Å apart. There, at one mean-value k-point, away from Γ, VASP relaxed 22 defect structures with PBEsol, and then, with r²SCAN+rVV10, the best at each charge that the defect held. A relaxation stops, often at its first step in the second functional, once it is predicted to gain under 4 meV more in the first or 8 meV in the second, and that gain is counted. One that runs out of steps may have up to 50 meV left. The size correction (after Kumagai and Oba) uses a static permittivity of 19 to 23 by axis.", "A shallow level's depth isn't the hybrid's own, since the model takes its mass and permittivity from the study in r²SCAN."], "caution": "Some of these results are doubtful; see the notes after them.", "structure": {"cell": {"a": 4.521, "c": 7.688}, "sites": [["Ba", "1a", 0, 0, 0], ["Cd", "2d", "1/3", "2/3", 0.3708], ["As", "2d", "1/3", "2/3", 0.7367]], "relaxed_in": "r²SCAN+rVV10", "starting_structure": "a calculated one from the Materials Project"}, "values": {"host_band_gap_eV": 0.98, "stable_charges": [2, 0, -1, -2], "further_charges_may_be_stable": true, "transition_levels": [{"charges": "+2/0", "above_valence_band_eV": 0.01, "below_conduction_band_eV": 0.98}, {"charges": "0/-1", "above_valence_band_eV": 0.01, "below_conduction_band_eV": 0.97, "kind": "shallow acceptor"}, {"charges": "-1/-2", "above_valence_band_eV": 0.05, "below_conduction_band_eV": 0.93, "kind": "shallow acceptor"}]}, "ground_state": {"method": "r²SCAN+rVV10", "program": "our DFT code", "energy_above_hull_meV_per_atom": 0, "magnetic_order": "none"}, "notes_on_the_results": {"notes": ["VASP then ran HSE06 on three of the defect's structures and on the perfect cell, with the atoms held. Those are the states that were stable in r²SCAN or might become so, and the hybrid hasn't tested any other charge. The valence-band top is the perfect cell's highest level, moved by r²SCAN's step from its k-point to the true top, and the gap of 1.0 eV is HSE06's by our DFT code.", "As the Fermi level rises through the gap, the defect's charge goes from +2 to 0, then −1, then −2. (+2/0) lies 0.01 eV above the valence-band top and 0.98 eV below the conduction-band bottom. It takes more than one electron at once, and there the charge +1 lies at most 0.01 eV higher (which is what a free hole adds to the charge of 0), so the size of any negative U isn't known. (0/−1) is shallow: no deeper state of its hole was found, and a hydrogen-like model with a calculated band mass of 0.39 free-electron masses binds it by roughly 0.013 eV. (−1/−2) is shallow: no deeper state of its hole was found, and a hydrogen-like model with a calculated band mass of 0.39 free-electron masses binds it by roughly 0.052 eV.", "Counting from the valence-band top, the study from r²SCAN+rVV10's energies, in the same gap, has (0/−1) shallow, about 0.013 eV from the valence-band top by a hydrogen-like model; (−1/−2) shallow, about 0.052 eV from the valence-band top by a hydrogen-like model.", "At a charge of −2, its 4 nearest As (at first 2.74 to 2.81 Å away) move about 0.05 Å outwards, and its 3 nearest Cd (at first 3.28 Å away) move about 0.2 Å inwards. At a charge of +2, one As atom nearby moves 2.7 Å, into the empty site, and then has 3 As at 2.64 to 2.67 Å.", "In HSE06 some of the charge is in a band at a charge of −1, so that state is left out.", "At a charge of 0 or above, the vacancy's holes can bond the anions around it in many ways. So further starting structures brought those anions together, or moved one towards the empty site. The most promising new structures, if any, were also relaxed in r²SCAN+rVV10, and count where it finds them clearly lower. A still lower one isn't ruled out. That near the valence-band top, and at so high a charge, (+2/0) may not lie in the gap at all, given the error of the correction for the cell's size.", "These further numbers aren't settled. A state at a charge of −1 isn't counted, since some of the charge is in a band. If it is counted, then by HSE06's own states, at +2, −1 and −2, (−1/−2) lies 0.12 eV above the valence-band top. The energy of so spread a hole depends on the cell. At its one k-point, the perfect crystal's highest filled level lies 0.31 eV below the valence-band top, and the hole gains up to 0.10 eV by exchange with itself.", "At a charge of +2 it has in effect become As on Cd's site beside a vacancy of As. No barrier to that change was calculated, so a plain vacancy may persist, with other levels. Only the nearest neighbours are listed, so longer bonds may be left out.", "The remaining notes are on the crystal's structure and ground state.", "Learned potentials relaxed some other structures of this formula and put them higher, and DFT didn't calculate them, so one may still be lower.", "At its size, the gap in r²SCAN+rVV10 is typically 20 to 40% too narrow, by our tests, and can be under half the real one."], "on_the_method": {"known_error": "This sort of defect wasn't checked systematically, but donors' levels deeper than 0.1 eV were 0.3 eV from measured ones on average, and anion vacancies' 0.5 eV."}}, "run_times": {"this_property": ["Our DFT code, r²SCAN single point, 2 runs (5 atoms): 4 s (75 k-points) and 6 s (320 k-points) on 4 vCPUs (AMD EPYC).", "Our DFT code, r²SCAN single point with band energies, 5 runs (5 atoms, 196 k-points): from 5 s (bands at 6 k-points) to 11 s (bands at 118 k-points) on 4 vCPUs (AMD EPYC), summing to 35 s.", "Our DFT code, HSE06 single point with band energies (5 atoms, 144 k-points, bands at 1 k-point): 22 s on 16 vCPUs (AMD EPYC).", "Our DFT code, r²SCAN single point with band energies (5 atoms, 196 k-points, bands at 4 k-points): 13 s on 4 vCPUs (Intel Xeon).", "Our DFT code, r²SCAN DFPT Γ-point phonons, permittivity and Born charges with their ground state (5 atoms, 320 k-points, 845-point k-mesh for the density and further k-points of its own for the field's response): 42 s on 16 vCPUs (AMD EPYC).", "pydefect, finite-size charge corrections, 20 runs: 2 to 3 s each on 4 vCPUs, summing to 48 s.", "Its runs, timed or not, include those on the perfect crystal, and the semilocal search for the defect's structures."]}}